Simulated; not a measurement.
{"formula": "KBeVTe3", "space_group": "P2_1/m", "property": "magnetic ordering temperature, exchange couplings and magnons", "method": {"name": "r²SCAN+rVV10 fit to collinear orders' energies, with a classical Monte Carlo", "program": "The DFT code and UppASD 6.0.2", "known_error": "On insulators in our tests, it came within a quarter of the measured ordering temperature for 8 of 17, and was mostly too high."}, "notes": ["These values belong to the calculated collinear order, which may well not be the real one, and another order would have others.", "The couplings are from the energies of collinear orders, with the relaxed crystal held. 12 runs were made, in cells of up to 24 atoms. The k-meshes have 30 to 63 points.", "The Curie–Weiss temperature is much rougher than an ordering temperature, and can have the wrong sign where couplings compete.", "A coupling's neighbours are the number of such pairs that an atom of its first site has, on average.", "The model lacks the coupling between spins two steps apart along a row of neighbours that repeats every 4.03 Å. Where other fits of ours had such a coupling, it made 23 of 149 otherwise stable orders unstable, so a spiral isn't ruled out for the crystal.", "With the same couplings, quantum spins S would have mean-field and Curie–Weiss temperatures (S + 1)/S times as large as these classical ones.", "The values leave out spin–orbit coupling.", "The remaining notes are on the crystal's structure and ground state.", "Without a U, the gap in r²SCAN+rVV10 of a compound with moments on an open d shell can be several times too narrow.", "With spin–orbit coupling a gap in r²SCAN+rVV10 is usually too narrow, so it needn't be nearer the real one than the gap without.", "r²SCAN+rVV10 can choose the wrong magnetic order, or give one to a crystal that really has none."], "caution": "Some of these results are doubtful; see the notes after them.", "structure": {"cell": {"a": 9.393, "b": 4.025, "c": 9.726, "beta": 112.5}, "sites": [["K", "2e", 0.1878, 0.25, 0.2334], ["Be", "2e", 0.0784, 0.25, 0.5939], ["V", "2e", 0.6412, 0.25, 0.1238], ["Te", "2e", 0.1422, 0.25, 0.8578], ["Te", "2e", 0.5361, 0.25, 0.8285], ["Te", "2e", 0.7916, 0.25, 0.4565]], "relaxed_in": "r²SCAN+rVV10", "starting_structure": "a calculated one from the Alexandria database"}, "values": {"curie_temperature_K": null, "mean_field_temperature_K": 1090, "curie_weiss_temperature_K": 1090, "model_keeps_the_order": true, "magnon_bandwidth_meV": 438, "mean_spins_with_what_they_induce_μB": {"V": 2.0}, "chief_couplings": [{"pair": "V–V", "distance_Å": 3.46, "neighbours": 2, "J_meV": 109.0}, {"pair": "V–V", "distance_Å": 4.03, "neighbours": 2, "J_meV": 31.6}]}, "ground_state": {"method": "r²SCAN+rVV10", "program": "dft", "energy_above_hull_meV_per_atom": 21, "magnetic_order": "ferromagnetic", "kind_of_order_is_decided_in_this_method": false}, "notes_on_the_results": {"notes": ["They are fitted to E = −Σ J e·e over pairs of unit vectors, so a positive J favours parallel spins. There are 4 couplings, out to 8.2 Å, which take in those of longer bonds. Of the couplings, 2 are too small to tell from none, and taken as none. The fit has no separate term for one bond within that reach, at 6.66 Å, so its coupling is either missing or taken in by others. The fit misses the energies by 1.4 meV per spin, where those energies span 220 meV per spin.", "All of one atom's couplings add up to: V +281 meV.", "In the model this order is stable against every small turn, so no spiral, canting or other order lies lower.", "In a classical Monte Carlo (UppASD) it orders at 36 K, against 1090 K in mean field. Its couplings of over a twentieth of the strongest join the spins only into chains. The Monte Carlo's figure then rests on what little holds the order together, and on the shape of the sample that was simulated, so it isn't given as a value. Whether and where the real crystal orders would also depend on quantum fluctuations and on the anisotropy, which is left out.", "The magnons are from linear spin-wave theory without anisotropy, and some spins twist almost freely, at least in one direction, so no stiffness is given for the long waves.", "The remaining notes are on the crystal's structure and ground state.", "The magnetic order is undecided, since the lowest states are too close to rank with confidence.", "The gap depends on the order: in r²SCAN+rVV10 and on the same k-points, another state, with opposed spins and no net moment, has a gap that is 0.06 eV wider."]}, "run_times": {"this_property": ["r²SCAN+rVV10 single point, 12 runs (spin-polarised): from 12 s (24 atoms, 36 k-points) to 25 s (24 atoms, 30 k-points) on 16 vCPUs, summing to 3.4 min.", "UppASD, classical Heisenberg Monte Carlo temperature scan with the model's ground state and spin waves (2 spins and 4 couplings per cell, supercells of some thousands of spins): 20 s on 16 vCPUs (Intel Xeon).", "Together these used 60 vCPU-minutes."]}}